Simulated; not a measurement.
{"formula": "LaMnAgSi2", "space_group": "I-4m2", "property": "magnetic ground state among collinear orders", "method": {"name": "r²SCAN", "program": "dft", "known_error": "On metals of V to Ni other than oxides and halides in our tests, it told rightly whether a magnet has a net moment or is an antiferromagnet in 82 of 96, made strong magnets' net moments 14% too large on average, and gave moments to 13 of 22 that have no magnetic order. Its competing phases and elements may have used any of our builds. Put on one zero, their energies agreed within 0.13 meV per atom in nine of ten, but about one magnetic run in fifty ended in another state."}, "notes": ["The moments are spins alone, and a site's is that within a sphere whose radius is about 0.4 of its atom's shortest bond.", "Moments that are too large can reverse the polarisation's sign, as they do in iron.", "In our tests r²SCAN made most magnetic metals' net moments too large, a few by over half. A weak moment can be several times too large, and even a large one may not be real."], "caution": "Some of these results are doubtful; see the notes after them.", "structure": {"cell": {"a": 4.271, "c": 10.578}, "sites": [["La", "2a", 0, 0, 0], ["Mn", "2c", 0, 0.5, 0.25], ["Ag", "2d", 0, 0.5, 0.75], ["Si", "4e", 0, 0, 0.3862]], "relaxed_in": "r²SCAN", "starting_structure": "a calculated one from the Open Quantum Materials Database"}, "values": {"magnetic_order": "ferromagnetic", "kind_of_order_is_decided_in_this_method": true, "net_moment_μB_per_formula_unit": 4.03, "magnetisation_T": 0.49, "site_moments_μB": {"La": 0.04, "Mn": 3.79, "Si": -0.05}, "spin_polarisation_at_fermi_level_percent": -39, "list_of_orders": [{"order": "parallel spins", "energy_meV_per_magnetic_atom": 0}, {"order": "spins opposed in half of the Mn–Mn pairs at 4.27 Å and 1/4 at 6.09 Å", "energy_meV_per_magnetic_atom": 26}, {"order": "spins opposed in all of the Mn–Mn pairs at 4.27 Å and half at 6.09 Å", "energy_meV_per_magnetic_atom": 42}, {"order": "spins opposed in half of the Mn–Mn pairs at 4.27 Å and half at 6.09 Å", "energy_meV_per_magnetic_atom": 70}]}, "ground_state": {"method": "r²SCAN", "program": "dft", "energy_above_hull_meV_per_atom": 26}, "notes_on_the_results": {"notes": ["By their coarse meshes of k-points, the list's energies can be several meV off.", "The polarisation is averaged over about 0.1 eV, and is negative since it favours the minority spin.", "This is the lowest state found from five collinear starts. The list's distances and energies, per Mn, are from rougher runs with fewer k-points, on the structure relaxed from parallel spins. With the two compared states relaxed and with the full k-points, the best other state of short period (spins opposed in all of the pairs at 4.27 Å and half at 6.09 Å) lies 40 meV per Mn higher. An order that turns over less often, as with two layers up and two down, or unevenly, as with one spin in four, lies closer to parallel spins, at +26 meV per Mn with the full k-points, but isn't counted as the best other state. The list leaves out further states, from +108 up."]}}